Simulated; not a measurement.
{"formula": "WFeCo", "space_group": "Imma", "property": "electric field gradients and quadrupole couplings", "method": {"name": "r²SCAN", "program": "dft", "known_error": "In our tests on 74 crystals, none a known magnet or with a U, 83 quadrupole couplings lay typically 10% from the measured ones, but small ones can be far off, and in four salts with nearly degenerate d orbitals Fe's Mössbauer splittings were mostly 1.6 to 3 times too large."}, "notes": ["The gradients are for atoms at rest. Vzz is the tensor's principal value of largest size. A coupling is the size of eQVzz/h, for the isotope's tabulated quadrupole moment Q (Stone, IAEA, INDC(NDS)-0833, 2021).", "Spin–orbit coupling is left out, which can move the gradients at and beside W. In our tests it moved some heavy elements' by next to nothing, and Bi's in Bi₂Se₃ by over half.", "We haven't compared a gradient at W with measurement, so the known error doesn't cover it.", "The gradients are those of the magnetic state, whose order, uneven filling of the orbitals or slight distortion can give a site a gradient or an asymmetry that the structure's symmetry forbids. Where it makes a site's atoms differ, the largest is given. An NQR line leaves out the hyperfine field of that order, which would split it.", "The remaining notes are on the crystal's structure and ground state.", "r²SCAN puts the magnetic metals Cr, Fe and Co too low in energy beside many of their compounds, so one that has been made can seem unstable, most of all where that element is among its competing phases.", "r²SCAN can give a metal moments that are too large, or that the real one lacks, and can choose the wrong order."], "caution": "Some of these results are doubtful; see the notes after them.", "structure": {"cell": {"a": 4.713, "b": 4.783, "c": 6.639}, "sites": [["W", "4e", 0, 0.25, 0.6243], ["Fe", "4c", 0.25, 0.25, 0.25], ["Co", "4a", 0, 0, 0]], "relaxed_in": "r²SCAN", "starting_structure": "a calculated one from the Alexandria database"}, "values": {"sites": {"W": {"Vzz_1e21_V_per_m2": 1.72, "asymmetry": 0.13}, "Fe": {"Vzz_1e21_V_per_m2": -3.09, "asymmetry": 0.1}, "Co": {"Vzz_1e21_V_per_m2": -4.72, "asymmetry": 0.32, "Vzz_axis": "at 31° to its shortest bond (to Fe)", "isotope": "59Co", "quadrupole_coupling_size_MHz": 47.9, "highest_NQR_line_MHz": 10.2}}}, "ground_state": {"method": "r²SCAN", "program": "dft", "energy_above_hull_meV_per_atom": 254, "magnetic_order": "ferromagnetic"}, "notes_on_the_results": {"notes": ["By Löwdin's projections, Co's d orbitals hold 7.74 electrons, and dxy + dx²−y² − (dxz + dyz)/2 − dz² is −0.10, with z along the axis of Vzz. These counts move charge from anions to cations, so they compare only between sites with like neighbours, and to about 0.03 electron. A positive imbalance makes Vzz more positive, but uneven p orbitals, which aren't counted, often outweigh it.", "At W and Fe, a coarser mesh of k-points may change the gradient by up to a quarter, or by 0.04 × 10²¹ V/m² where it is small."]}, "run_times": {"this_property": ["r²SCAN single point with electric field gradients, 2 runs (6 atoms, spin-polarised): 57 s (14×14×14 k-mesh) and 79 s (17×17×17 k-mesh) on 16 vCPUs (AMD EPYC).", "r²SCAN single point (6 atoms, 1,152 k-points, spin-polarised): 1.9 min on 4 vCPUs (AMD EPYC).", "Together these used 44 vCPU-minutes."]}}